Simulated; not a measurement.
{"material": "amorphous B₀.₉Ti₀.₁O₁.₅₅ on GaN", "family": "amorphous insulators on GaN and silicon carbide", "design": {"channel": "GaN", "host": "B", "guest": "Ti", "share": 0.1, "nitrogen": 0}, "what": "one periodic stack of amorphous B₀.₉Ti₀.₁O₁.₅₅ and GaN(0001), with two interfaces", "formula": "Ga120Ti5B46H18N120O88", "method": "Quenched from the melt with the learned potential PET-MAD, and partly relaxed in r²SCAN with the channel's inner planes held. The barriers use this stack's line-up, HSE06 edges for the channel, and dielectric-dependent PBE0 edges for the vibrating glass. The channel is two mirrored halves, whose backs are capped with hydrogen and face each other across a gap.", "check_against_measurements": {"summary": "Barriers for holes were compared with 18 photoemission values from three groups, mostly of simple oxides on GaN. A change of insulator within one group's values was 0.63 eV off, against 1.03 eV for predicting no change, but among the metal oxides alone it was hardly better than predicting no change. Barriers for electrons failed the same check (1.6 eV off, no better than no change), and oxynitrides, the interface's own dipole and the other properties are unchecked.", "properties": {"barrier for holes": {"bar": "missed, with an error in a change of 0.63 eV, where 0.5 was allowed and predicting no change gives 1.03", "least_change_taken_as_resolved": "0.65 eV"}}, "failed": {"barrier for electrons": "an error in a change of 1.63 eV, against a bar of 0.50 and 1.60 for predicting no change"}}, "caveats": ["The hybrid's gaps of these glasses can miss those of real films by about 2 eV either way. Silica's is 9.9 eV against a measured 8.9 (Afanas'ev and Stesmans, 2000), and MgO's barriers on GaN are 2.3 eV for holes and 0.1 for electrons, against a measured 1.2 and 2.8 (Supardan and colleagues, 2019)."], "caution": "Some of these results are doubtful; see the notes after them.", "quench_ps": 13.8, "barriers_ev": {"electrons": 3.046, "holes": 2.473}, "r2scan_gap_at_one_k_point_ev": 2.363, "largest_force_left_ev_angstrom": 0.059, "structure_from_learned_potential": {"lattice_angstrom": [[9.567, 5.524, 0.0], [-9.567, 5.524, 0.0], [0.0, 0.0, 49.803]], "sites_fractional": [["Ga", 0.9973, 0.5022, 0.5615], ["Ga", 0.1666, 0.8324, 0.5644], ["Ga", 0.9971, 0.995, 0.5626], ["Ga", 0.1648, 0.3303, 0.5605], ["Ga", 0.3338, 0.6643, 0.5628], ["Ga", 0.3296, 0.1705, 0.563], ["Ga", 0.4986, 0.5012, 0.5625], ["Ga", 0.6675, 0.8351, 0.5648], ["Ga", 0.5021, 0.0072, 0.5644], ["Ga", 0.664, 0.331, 0.5631], ["Ga", 0.8302, 0.6604, 0.5614], ["Ga", 0.8396, 0.1699, 0.5634], ["N", 0.1688, 0.6671, 0.5505], ["N", 0.332, 0.0029, 0.5515], ["N", 0.161, 0.1621, 0.5491], ["N", 0.332, 0.4962, 0.5495], ["N", 0.5004, 0.8372, 0.552], ["N", 0.4991, 0.3347, 0.5504], ["N", 0.6657, 0.6681, 0.5506], ["N", 0.8324, 0.9998, 0.5507], ["N", 0.6719, 0.1686, 0.5507], ["N", 0.8279, 0.4942, 0.5485], ["N", 0.9983, 0.828, 0.5505], ["N", 0.0024, 0.3375, 0.5497], ["Ga", 0.1672, 0.667, 0.5113], ["Ga", 0.3331, 0.0002, 0.5119], ["Ga", 0.1659, 0.1656, 0.5105], ["Ga", 0.3334, 0.4996, 0.5106], ["Ga", 0.5007, 0.8346, 0.512], ["Ga", 0.5002, 0.3336, 0.5112], ["Ga", 0.6666, 0.6673, 0.5113], ["Ga", 0.8331, 0.9999, 0.5115], ["Ga", 0.6677, 0.1671, 0.5115], ["Ga", 0.8322, 0.4987, 0.5103], ["Ga", 0.0003, 0.8327, 0.5113], ["Ga", 0.9998, 0.3337, 0.5108], ["N", 0.0, 0.5, 0.4984], ["N", 0.1667, 0.8333, 0.4984], ["N", 0.0, 0.0, 0.4984], ["N", 0.1667, 0.3333, 0.4984], ["N", 0.3333, 0.6667, 0.4984], ["N", 0.3333, 0.1667, 0.4984], ["N", 0.5, 0.5, 0.4984], ["N", 0.6667, 0.8333, 0.4984], ["N", 0.5, 0.0, 0.4984], ["N", 0.6667, 0.3333, 0.4984], ["N", 0.8333, 0.6667, 0.4984], ["N", 0.8333, 0.1667, 0.4984], ["Ga", 0.0, 0.5, 0.4591], ["Ga", 0.1667, 0.8333, 0.4591], ["Ga", 0.0, 0.0, 0.4591], ["Ga", 0.1667, 0.3333, 0.4591], ["Ga", 0.3333, 0.6667, 0.4591], ["Ga", 0.3333, 0.1667, 0.4591], ["Ga", 0.5, 0.5, 0.4591], ["Ga", 0.6667, 0.8333, 0.4591], ["Ga", 0.5, 0.0, 0.4591], ["Ga", 0.6667, 0.3333, 0.4591], ["Ga", 0.8333, 0.6667, 0.4591], ["Ga", 0.8333, 0.1667, 0.4591], ["N", 0.1667, 0.6667, 0.4462], ["N", 0.3333, 1.0, 0.4462], ["N", 0.1667, 0.1667, 0.4462], ["N", 0.3333, 0.5, 0.4462], ["N", 0.5, 0.8333, 0.4462], ["N", 0.5, 0.3333, 0.4462], ["N", 0.6667, 0.6667, 0.4462], ["N", 0.8333, 1.0, 0.4462], ["N", 0.6667, 0.1667, 0.4462], ["N", 0.8333, 0.5, 0.4462], ["N", 0.0, 0.8333, 0.4462], ["N", 1.0, 0.3333, 0.4462], ["Ga", 0.1667, 0.6667, 0.4069], ["Ga", 0.3333, 1.0, 0.4069], ["Ga", 0.1667, 0.1667, 0.4069], ["Ga", 0.3333, 0.5, 0.4069], ["Ga", 0.5, 0.8333, 0.4069], ["Ga", 0.5, 0.3333, 0.4069], ["Ga", 0.6667, 0.6667, 0.4069], ["Ga", 0.8333, 1.0, 0.4069], ["Ga", 0.6667, 0.1667, 0.4069], ["Ga", 0.8333, 0.5, 0.4069], ["Ga", 0.0, 0.8333, 0.4069], ["Ga", 1.0, 0.3333, 0.4069], ["N", 0.0, 0.5, 0.3941], ["N", 0.1667, 0.8333, 0.3941], ["N", 0.0, 0.0, 0.3941], ["N", 0.1667, 0.3333, 0.3941], ["N", 0.3333, 0.6667, 0.3941], ["N", 0.3333, 0.1667, 0.3941], ["N", 0.5, 0.5, 0.3941], ["N", 0.6667, 0.8333, 0.3941], ["N", 0.5, 0.0, 0.3941], ["N", 0.6667, 0.3333, 0.3941], ["N", 0.8333, 0.6667, 0.3941], ["N", 0.8333, 0.1667, 0.3941], ["Ga", 0.0, 0.5, 0.3548], ["Ga", 0.1667, 0.8333, 0.3548], ["Ga", 0.0, 0.0, 0.3548], ["Ga", 0.1667, 0.3333, 0.3548], ["Ga", 0.3333, 0.6667, 0.3548], ["Ga", 0.3333, 0.1667, 0.3548], ["Ga", 0.5, 0.5, 0.3548], ["Ga", 0.6667, 0.8333, 0.3548], ["Ga", 0.5, 0.0, 0.3548], ["Ga", 0.6667, 0.3333, 0.3548], ["Ga", 0.8333, 0.6667, 0.3548], ["Ga", 0.8333, 0.1667, 0.3548], ["N", 0.1667, 0.6667, 0.3419], ["N", 0.3333, 1.0, 0.3419], ["N", 0.1667, 0.1667, 0.3419], ["N", 0.3333, 0.5, 0.3419], ["N", 0.5, 0.8333, 0.3419], ["N", 0.5, 0.3333, 0.3419], ["N", 0.6667, 0.6667, 0.3419], ["N", 0.8333, 1.0, 0.3419], ["N", 0.6667, 0.1667, 0.3419], ["N", 0.8333, 0.5, 0.3419], ["N", 0.0, 0.8333, 0.3419], ["N", 1.0, 0.3333, 0.3419], ["H", 0.3333, 1.0, 0.3214], ["H", 0.1667, 0.1667, 0.3214], ["H", 0.3333, 0.5, 0.3214], ["H", 0.5, 0.8333, 0.3214], ["H", 0.6667, 0.6667, 0.3214], ["H", 0.6667, 0.1667, 0.3214], ["H", 0.8333, 0.5, 0.3214], ["H", 0.0, 0.8333, 0.3214], ["H", 1.0, 0.3333, 0.3214], ["Ga", 0.9962, 0.4875, 0.9987], ["Ga", 0.1617, 0.8291, 0.9987], ["Ga", 0.9946, 0.0033, 0.9992], ["Ga", 0.1728, 0.3359, 0.0008], ["Ga", 0.3431, 0.6722, 0.9991], ["Ga", 0.3317, 0.1645, 0.9988], ["Ga", 0.5039, 0.5011, 0.9987], ["Ga", 0.6646, 0.8326, 0.004], ["Ga", 0.4981, 0.0005, 0.0007], ["Ga", 0.665, 0.3335, 0.0008], ["Ga", 0.8372, 0.6671, 0.0005], ["Ga", 0.8303, 0.169, 0.0056], ["N", 0.1665, 0.6606, 0.0105], ["N", 0.3284, 0.9956, 0.0121], ["N", 0.1643, 0.1638, 0.0122], ["N", 0.3401, 0.5045, 0.0124], ["N", 0.5015, 0.8372, 0.0154], ["N", 0.4965, 0.3317, 0.0128], ["N", 0.6704, 0.6679, 0.0128], ["N", 0.8314, 0.0002, 0.015], ["N", 0.6621, 0.1679, 0.014], ["N", 0.8366, 0.4999, 0.013], ["N", 0.9986, 0.8381, 0.0122], ["N", 0.0042, 0.3307, 0.0145], ["Ga", 0.167, 0.6656, 0.0509], ["Ga", 0.3323, 0.9994, 0.0515], ["Ga", 0.1664, 0.166, 0.0516], ["Ga", 0.3351, 0.5014, 0.0517], ["Ga", 0.4995, 0.8338, 0.0533], ["Ga", 0.4989, 0.333, 0.0518], ["Ga", 0.667, 0.6659, 0.0523], ["Ga", 0.8339, 0.9996, 0.0535], ["Ga", 0.6647, 0.1665, 0.053], ["Ga", 0.8343, 0.4998, 0.052], ["Ga", 0.0001, 0.8344, 0.0517], ["Ga", 0.002, 0.3345, 0.053], ["N", 0.0, 0.5, 0.065], ["N", 0.1667, 0.8333, 0.065], ["N", 0.0, 0.0, 0.065], ["N", 0.1667, 0.3333, 0.065], ["N", 0.3333, 0.6667, 0.065], ["N", 0.3333, 0.1667, 0.065], ["N", 0.5, 0.5, 0.065], ["N", 0.6667, 0.8333, 0.065], ["N", 0.5, 0.0, 0.065], ["N", 0.6667, 0.3333, 0.065], ["N", 0.8333, 0.6667, 0.065], ["N", 0.8333, 0.1667, 0.065], ["Ga", 0.0, 0.5, 0.1043], ["Ga", 0.1667, 0.8333, 0.1043], ["Ga", 0.0, 0.0, 0.1043], ["Ga", 0.1667, 0.3333, 0.1043], ["Ga", 0.3333, 0.6667, 0.1043], ["Ga", 0.3333, 0.1667, 0.1043], ["Ga", 0.5, 0.5, 0.1043], ["Ga", 0.6667, 0.8333, 0.1043], ["Ga", 0.5, 0.0, 0.1043], ["Ga", 0.6667, 0.3333, 0.1043], ["Ga", 0.8333, 0.6667, 0.1043], ["Ga", 0.8333, 0.1667, 0.1043], ["N", 0.1667, 0.6667, 0.1172], ["N", 0.3333, 1.0, 0.1172], ["N", 0.1667, 0.1667, 0.1172], ["N", 0.3333, 0.5, 0.1172], ["N", 0.5, 0.8333, 0.1172], ["N", 0.5, 0.3333, 0.1172], ["N", 0.6667, 0.6667, 0.1172], ["N", 0.8333, 1.0, 0.1172], ["N", 0.6667, 0.1667, 0.1172], ["N", 0.8333, 0.5, 0.1172], ["N", 0.0, 0.8333, 0.1172], ["N", 1.0, 0.3333, 0.1172], ["Ga", 0.1667, 0.6667, 0.1564], ["Ga", 0.3333, 1.0, 0.1564], ["Ga", 0.1667, 0.1667, 0.1564], ["Ga", 0.3333, 0.5, 0.1564], ["Ga", 0.5, 0.8333, 0.1564], ["Ga", 0.5, 0.3333, 0.1564], ["Ga", 0.6667, 0.6667, 0.1564], ["Ga", 0.8333, 1.0, 0.1564], ["Ga", 0.6667, 0.1667, 0.1564], ["Ga", 0.8333, 0.5, 0.1564], ["Ga", 0.0, 0.8333, 0.1564], ["Ga", 1.0, 0.3333, 0.1564], ["N", 0.0, 0.5, 0.1693], ["N", 0.1667, 0.8333, 0.1693], ["N", 0.0, 0.0, 0.1693], ["N", 0.1667, 0.3333, 0.1693], ["N", 0.3333, 0.6667, 0.1693], ["N", 0.3333, 0.1667, 0.1693], ["N", 0.5, 0.5, 0.1693], ["N", 0.6667, 0.8333, 0.1693], ["N", 0.5, 0.0, 0.1693], ["N", 0.6667, 0.3333, 0.1693], ["N", 0.8333, 0.6667, 0.1693], ["N", 0.8333, 0.1667, 0.1693], ["Ga", 0.0, 0.5, 0.2086], ["Ga", 0.1667, 0.8333, 0.2086], ["Ga", 0.0, 0.0, 0.2086], ["Ga", 0.1667, 0.3333, 0.2086], ["Ga", 0.3333, 0.6667, 0.2086], ["Ga", 0.3333, 0.1667, 0.2086], ["Ga", 0.5, 0.5, 0.2086], ["Ga", 0.6667, 0.8333, 0.2086], ["Ga", 0.5, 0.0, 0.2086], ["Ga", 0.6667, 0.3333, 0.2086], ["Ga", 0.8333, 0.6667, 0.2086], ["Ga", 0.8333, 0.1667, 0.2086], ["N", 0.1667, 0.6667, 0.2214], ["N", 0.3333, 1.0, 0.2214], ["N", 0.1667, 0.1667, 0.2214], ["N", 0.3333, 0.5, 0.2214], ["N", 0.5, 0.8333, 0.2214], ["N", 0.5, 0.3333, 0.2214], ["N", 0.6667, 0.6667, 0.2214], ["N", 0.8333, 1.0, 0.2214], ["N", 0.6667, 0.1667, 0.2214], ["N", 0.8333, 0.5, 0.2214], ["N", 0.0, 0.8333, 0.2214], ["N", 1.0, 0.3333, 0.2214], ["H", 0.3333, 1.0, 0.2419], ["H", 0.1667, 0.1667, 0.2419], ["H", 0.3333, 0.5, 0.2419], ["H", 0.5, 0.8333, 0.2419], ["H", 0.6667, 0.6667, 0.2419], ["H", 0.6667, 0.1667, 0.2419], ["H", 0.8333, 0.5, 0.2419], ["H", 0.0, 0.8333, 0.2419], ["H", 1.0, 0.3333, 0.2419], ["O", 0.7662, 0.2582, 0.8367], ["O", 0.4166, 0.5878, 0.6396], ["B", 0.7811, 0.4536, 0.8915], ["O", 0.7696, 0.1647, 0.7939], ["B", 0.0697, 0.818, 0.8241], ["B", 0.0739, 0.0061, 0.7506], ["O", 0.9622, 0.3734, 0.8076], ["O", 0.9992, 0.9704, 0.5986], ["O", 0.1518, 0.0907, 0.929], ["O", 0.2801, 0.5022, 0.9281], ["B", 0.1119, 0.3871, 0.6569], ["B", 0.5265, 0.8596, 0.963], ["B", 0.2068, 0.2742, 0.6861], ["O", 0.9099, 0.9452, 0.6429], ["O", 0.8551, 0.6486, 0.9626], ["B", 0.2471, 0.9912, 0.6649], ["O", 0.6951, 0.4594, 0.9106], ["B", 0.3983, 0.7705, 0.8809], ["B", 0.9956, 0.8646, 0.8676], ["B", 0.9965, 0.4979, 0.7962], ["O", 0.6807, 0.8313, 0.6015], ["B", 0.2726, 0.1842, 0.9422], ["O", 0.7558, 0.3307, 0.8804], ["B", 0.6597, 0.0736, 0.779], ["B", 0.6137, 0.9301, 0.8603], ["B", 0.0663, 0.3475, 0.8817], ["O", 0.9438, 0.7111, 0.8161], ["B", 0.4169, 0.7946, 0.8332], ["O", 0.5637, 0.1808, 0.6405], ["O", 0.7908, 0.6008, 0.7339], ["O", 0.1051, 0.2971, 0.6762], ["O", 0.5337, 0.8798, 0.8831], ["Ti", 0.6795, 0.4836, 0.9467], ["B", 0.2725, 0.394, 0.9422], ["O", 0.1937, 0.3476, 0.9649], ["O", 0.3096, 0.2168, 0.5978], ["O", 0.9514, 0.307, 0.866], ["O", 0.0343, 0.7127, 0.64], ["B", 0.6886, 0.7937, 0.7222], ["O", 0.134, 0.9494, 0.681], ["O", 0.1846, 0.88, 0.8078], ["O", 0.9537, 0.4051, 0.9646], ["O", 0.5218, 0.9973, 0.6704], ["B", 0.7668, 0.6733, 0.7535], ["O", 0.5507, 0.9041, 0.8355], ["O", 0.1802, 0.2464, 0.7961], ["B", 0.5836, 0.9199, 0.7414], ["B", 0.8726, 0.5316, 0.6084], ["B", 0.1882, 0.9232, 0.7822], ["O", 0.6972, 0.6456, 0.6431], ["Ti", 0.6285, 0.4877, 0.625], ["O", 0.3382, 0.7324, 0.8558], ["O", 0.2939, 0.9495, 0.7651], ["O", 0.561, 0.5217, 0.9635], ["B", 0.4229, 0.9641, 0.7647], ["B", 0.9219, 0.2828, 0.9534], ["O", 0.3776, 0.097, 0.6723], ["B", 0.3312, 0.6251, 0.6537], ["O", 0.6227, 0.3116, 0.6007], ["B", 0.4194, 0.5831, 0.6121], ["O", 0.1385, 0.2927, 0.5993], ["O", 0.801, 0.5931, 0.5968], ["O", 0.1471, 0.4846, 0.8884], ["O", 0.6127, 0.8596, 0.7202], ["B", 0.5095, 0.8733, 0.6632], ["O", 0.9892, 0.8172, 0.8933], ["O", 0.1023, 0.2484, 0.8884], ["O", 0.8671, 0.9892, 0.9021], ["O", 0.437, 0.7221, 0.9662], ["O", 0.7347, 0.7589, 0.6996], ["B", 0.5673, 0.1782, 0.6131], ["O", 0.335, 0.3218, 0.9327], ["O", 0.8851, 0.1952, 0.5994], ["O", 0.4509, 0.8968, 0.7445], ["O", 0.4987, 0.5244, 0.601], ["O", 0.8944, 0.5765, 0.8826], ["O", 0.0869, 0.8589, 0.8502], ["O", 0.3646, 0.7413, 0.8087], ["O", 0.9277, 0.0091, 0.9633], ["O", 0.966, 0.2554, 0.9304], ["B", 0.1261, 0.2331, 0.7699], ["O", 0.378, 0.7566, 0.663], ["O", 0.6688, 0.3422, 0.9642], ["B", 0.2051, 0.3822, 0.7921], ["O", 0.1095, 0.7854, 0.9637], ["O", 0.2676, 0.4965, 0.8076], ["O", 0.3348, 0.6989, 0.9033], ["O", 0.5804, 0.4529, 0.6929], ["O", 0.5269, 0.0529, 0.7819], ["O", 0.5003, 0.3806, 0.6488], ["O", 0.1704, 0.16, 0.7013], ["B", 0.9592, 0.6865, 0.9001], ["Ti", 0.0228, 0.1336, 0.9168], ["B", 0.2516, 0.5569, 0.9067], ["O", 0.0692, 0.9496, 0.7259], ["O", 0.795, 0.6679, 0.7798], ["B", 0.2011, 0.2132, 0.6098], ["O", 0.9174, 0.9225, 0.8599], ["O", 0.6876, 0.0068, 0.7586], ["O", 0.8186, 0.1491, 0.9668], ["B", 0.1239, 0.0214, 0.7025], ["O", 0.9873, 0.6594, 0.9252], ["O", 0.0808, 0.941, 0.7733], ["B", 0.4873, 0.0898, 0.6603], ["O", 0.6776, 0.8943, 0.9649], ["O", 0.1963, 0.5282, 0.6588], ["O", 0.3476, 0.6294, 0.5981], ["O", 0.8946, 0.5231, 0.7866], ["Ti", 0.7525, 0.6036, 0.6988], ["O", 0.8262, 0.4981, 0.6356], ["O", 0.5039, 0.9674, 0.9646], ["B", 0.8807, 0.6351, 0.7935], ["B", 0.2526, 0.6118, 0.8038], ["B", 0.8289, 0.2637, 0.8129], ["B", 0.829, 0.3038, 0.8614], ["B", 0.4728, 0.3972, 0.6752], ["O", 0.2416, 0.9317, 0.6405], ["O", 0.625, 0.8675, 0.6568], ["O", 0.132, 0.1366, 0.6321], ["B", 0.146, 0.8172, 0.6263], ["O", 0.3437, 0.3713, 0.6822], ["O", 0.0694, 0.1274, 0.7524], ["O", 0.7544, 0.9961, 0.8614], ["O", 0.0195, 0.3321, 0.636], ["O", 0.9601, 0.4973, 0.5975], ["B", 0.8097, 0.0162, 0.9632], ["O", 0.323, 0.1445, 0.9628], ["O", 0.1539, 0.37, 0.7657], ["Ti", 0.7269, 0.8246, 0.6352], ["O", 0.7115, 0.7572, 0.7473], ["O", 0.5197, 0.0568, 0.5998], ["O", 0.1327, 0.6028, 0.7946], ["B", 0.8449, 0.9681, 0.8751], ["B", 0.9213, 0.6106, 0.6523], ["B", 0.9908, 0.7054, 0.9507], ["O", 0.8914, 0.6072, 0.6785], ["B", 0.011, 0.0142, 0.6244], ["B", 0.0055, 0.2718, 0.6121], ["O", 0.164, 0.807, 0.6001]]}, "structure_after_r2scan": {"lattice_angstrom": [[9.567, 5.524, 0.0], [-9.567, 5.524, 0.0], [0.0, 0.0, 49.803]], "sites_fractional": [["Ga", 0.9986, 0.5026, 0.562], ["Ga", 0.166, 0.8323, 0.565], ["Ga", 0.998, 0.9954, 0.5627], ["Ga", 0.1653, 0.3311, 0.5608], ["Ga", 0.3354, 0.665, 0.563], ["Ga", 0.3305, 0.1718, 0.5633], ["Ga", 0.4997, 0.5014, 0.5627], ["Ga", 0.6685, 0.8361, 0.5647], ["Ga", 0.5031, 0.0083, 0.5645], ["Ga", 0.6656, 0.3318, 0.5633], ["Ga", 0.8319, 0.6614, 0.5616], ["Ga", 0.8405, 0.1704, 0.5636], ["N", 0.17, 0.6679, 0.5508], ["N", 0.3316, 0.0029, 0.552], ["N", 0.1619, 0.1633, 0.5492], ["N", 0.3331, 0.4966, 0.5496], ["N", 0.5013, 0.8382, 0.5519], ["N", 0.5006, 0.3352, 0.5505], ["N", 0.6669, 0.6686, 0.5507], ["N", 0.8335, 0.0006, 0.5507], ["N", 0.6731, 0.1696, 0.5507], ["N", 0.8295, 0.4951, 0.5487], ["N", 0.9991, 0.8288, 0.5504], ["N", 0.0032, 0.3381, 0.5498], ["Ga", 0.1673, 0.6672, 0.5116], ["Ga", 0.3328, 0.0001, 0.5121], ["Ga", 0.166, 0.1658, 0.5107], ["Ga", 0.3334, 0.4996, 0.5108], ["Ga", 0.5008, 0.8347, 0.5121], ["Ga", 0.5004, 0.3338, 0.5113], ["Ga", 0.6669, 0.6674, 0.5114], ["Ga", 0.8332, 0.0001, 0.5116], ["Ga", 0.6679, 0.1673, 0.5116], ["Ga", 0.8324, 0.4988, 0.5105], ["Ga", 0.0004, 0.8327, 0.5114], ["Ga", 1.0, 0.3339, 0.5109], ["N", 0.0, 0.5, 0.4984], ["N", 0.1667, 0.8333, 0.4984], ["N", 0.0, 0.0, 0.4984], ["N", 0.1667, 0.3333, 0.4984], ["N", 0.3333, 0.6667, 0.4984], ["N", 0.3333, 0.1667, 0.4984], ["N", 0.5, 0.5, 0.4984], ["N", 0.6667, 0.8333, 0.4984], ["N", 0.5, 0.0, 0.4984], ["N", 0.6667, 0.3333, 0.4984], ["N", 0.8333, 0.6667, 0.4984], ["N", 0.8333, 0.1667, 0.4984], ["Ga", 0.0, 0.5, 0.4591], ["Ga", 0.1667, 0.8333, 0.4591], ["Ga", 0.0, 0.0, 0.4591], ["Ga", 0.1667, 0.3333, 0.4591], ["Ga", 0.3333, 0.6667, 0.4591], ["Ga", 0.3333, 0.1667, 0.4591], ["Ga", 0.5, 0.5, 0.4591], ["Ga", 0.6667, 0.8333, 0.4591], ["Ga", 0.5, 0.0, 0.4591], ["Ga", 0.6667, 0.3333, 0.4591], ["Ga", 0.8333, 0.6667, 0.4591], ["Ga", 0.8333, 0.1667, 0.4591], ["N", 0.1667, 0.6667, 0.4462], ["N", 0.3333, 1.0, 0.4462], ["N", 0.1667, 0.1667, 0.4462], ["N", 0.3333, 0.5, 0.4462], ["N", 0.5, 0.8333, 0.4462], ["N", 0.5, 0.3333, 0.4462], ["N", 0.6667, 0.6667, 0.4462], ["N", 0.8333, 1.0, 0.4462], ["N", 0.6667, 0.1667, 0.4462], ["N", 0.8333, 0.5, 0.4462], ["N", 0.0, 0.8333, 0.4462], ["N", 1.0, 0.3333, 0.4462], ["Ga", 0.1667, 0.6667, 0.4069], ["Ga", 0.3333, 1.0, 0.4069], ["Ga", 0.1667, 0.1667, 0.4069], ["Ga", 0.3333, 0.5, 0.4069], ["Ga", 0.5, 0.8333, 0.4069], ["Ga", 0.5, 0.3333, 0.4069], ["Ga", 0.6667, 0.6667, 0.4069], ["Ga", 0.8333, 1.0, 0.4069], ["Ga", 0.6667, 0.1667, 0.4069], ["Ga", 0.8333, 0.5, 0.4069], ["Ga", 0.0, 0.8333, 0.4069], ["Ga", 1.0, 0.3333, 0.4069], ["N", 0.0, 0.5, 0.3941], ["N", 0.1667, 0.8333, 0.3941], ["N", 0.0, 0.0, 0.3941], ["N", 0.1667, 0.3333, 0.3941], ["N", 0.3333, 0.6667, 0.3941], ["N", 0.3333, 0.1667, 0.3941], ["N", 0.5, 0.5, 0.3941], ["N", 0.6667, 0.8333, 0.3941], ["N", 0.5, 0.0, 0.3941], ["N", 0.6667, 0.3333, 0.3941], ["N", 0.8333, 0.6667, 0.3941], ["N", 0.8333, 0.1667, 0.3941], ["Ga", 0.0, 0.5, 0.3548], ["Ga", 0.1667, 0.8333, 0.3548], ["Ga", 0.0, 0.0, 0.3548], ["Ga", 0.1667, 0.3333, 0.3548], ["Ga", 0.3333, 0.6667, 0.3548], ["Ga", 0.3333, 0.1667, 0.3548], ["Ga", 0.5, 0.5, 0.3548], ["Ga", 0.6667, 0.8333, 0.3548], ["Ga", 0.5, 0.0, 0.3548], ["Ga", 0.6667, 0.3333, 0.3548], ["Ga", 0.8333, 0.6667, 0.3548], ["Ga", 0.8333, 0.1667, 0.3548], ["N", 0.1667, 0.6667, 0.3419], ["N", 0.3333, 1.0, 0.3419], ["N", 0.1667, 0.1667, 0.3419], ["N", 0.3333, 0.5, 0.3419], ["N", 0.5, 0.8333, 0.3419], ["N", 0.5, 0.3333, 0.3419], ["N", 0.6667, 0.6667, 0.3419], ["N", 0.8333, 1.0, 0.3419], ["N", 0.6667, 0.1667, 0.3419], ["N", 0.8333, 0.5, 0.3419], ["N", 0.0, 0.8333, 0.3419], ["N", 1.0, 0.3333, 0.3419], ["H", 0.3333, 1.0, 0.3214], ["H", 0.1667, 0.1667, 0.3214], ["H", 0.3333, 0.5, 0.3214], ["H", 0.5, 0.8333, 0.3214], ["H", 0.6667, 0.6667, 0.3214], ["H", 0.6667, 0.1667, 0.3214], ["H", 0.8333, 0.5, 0.3214], ["H", 0.0, 0.8333, 0.3214], ["H", 1.0, 0.3333, 0.3214], ["Ga", 0.995, 0.4858, 0.9979], ["Ga", 0.1592, 0.8258, 0.998], ["Ga", 0.9941, 0.0015, 0.0001], ["Ga", 0.174, 0.3419, 0.0012], ["Ga", 0.3396, 0.6647, 0.9978], ["Ga", 0.3295, 0.1681, 0.998], ["Ga", 0.5039, 0.4999, 0.9986], ["Ga", 0.6635, 0.8316, 0.0038], ["Ga", 0.4978, 0.9988, 0.0001], ["Ga", 0.6654, 0.3337, 0.0001], ["Ga", 0.837, 0.6675, 0.0014], ["Ga", 0.8303, 0.1679, 0.0049], ["N", 0.1658, 0.6593, 0.01], ["N", 0.3273, 0.9974, 0.0104], ["N", 0.1633, 0.1675, 0.0119], ["N", 0.3441, 0.505, 0.0136], ["N", 0.499, 0.8347, 0.0149], ["N", 0.4969, 0.3306, 0.0125], ["N", 0.6697, 0.6672, 0.0128], ["N", 0.8297, 0.9994, 0.0151], ["N", 0.6624, 0.1674, 0.0134], ["N", 0.8362, 0.4991, 0.0128], ["N", 0.0001, 0.8377, 0.0128], ["N", 0.0022, 0.3302, 0.0144], ["Ga", 0.1669, 0.6651, 0.0506], ["Ga", 0.332, 0.9997, 0.0509], ["Ga", 0.1664, 0.1671, 0.0516], ["Ga", 0.336, 0.502, 0.0521], ["Ga", 0.4991, 0.8334, 0.0529], ["Ga", 0.4991, 0.3331, 0.0516], ["Ga", 0.6665, 0.6658, 0.0523], ["Ga", 0.8333, 0.9997, 0.0535], ["Ga", 0.6648, 0.1667, 0.0526], ["Ga", 0.8342, 0.4994, 0.0519], ["Ga", 0.0004, 0.8343, 0.052], ["Ga", 0.0014, 0.3343, 0.0529], ["N", 0.0, 0.5, 0.065], ["N", 0.1667, 0.8333, 0.065], ["N", 0.0, 0.0, 0.065], ["N", 0.1667, 0.3333, 0.065], ["N", 0.3333, 0.6667, 0.065], ["N", 0.3333, 0.1667, 0.065], ["N", 0.5, 0.5, 0.065], ["N", 0.6667, 0.8333, 0.065], ["N", 0.5, 0.0, 0.065], ["N", 0.6667, 0.3333, 0.065], ["N", 0.8333, 0.6667, 0.065], ["N", 0.8333, 0.1667, 0.065], ["Ga", 0.0, 0.5, 0.1043], ["Ga", 0.1667, 0.8333, 0.1043], ["Ga", 0.0, 0.0, 0.1043], ["Ga", 0.1667, 0.3333, 0.1043], ["Ga", 0.3333, 0.6667, 0.1043], ["Ga", 0.3333, 0.1667, 0.1043], ["Ga", 0.5, 0.5, 0.1043], ["Ga", 0.6667, 0.8333, 0.1043], ["Ga", 0.5, 0.0, 0.1043], ["Ga", 0.6667, 0.3333, 0.1043], ["Ga", 0.8333, 0.6667, 0.1043], ["Ga", 0.8333, 0.1667, 0.1043], ["N", 0.1667, 0.6667, 0.1172], ["N", 0.3333, 1.0, 0.1172], ["N", 0.1667, 0.1667, 0.1172], ["N", 0.3333, 0.5, 0.1172], ["N", 0.5, 0.8333, 0.1172], ["N", 0.5, 0.3333, 0.1172], ["N", 0.6667, 0.6667, 0.1172], ["N", 0.8333, 1.0, 0.1172], ["N", 0.6667, 0.1667, 0.1172], ["N", 0.8333, 0.5, 0.1172], ["N", 0.0, 0.8333, 0.1172], ["N", 1.0, 0.3333, 0.1172], ["Ga", 0.1667, 0.6667, 0.1564], ["Ga", 0.3333, 1.0, 0.1564], ["Ga", 0.1667, 0.1667, 0.1564], ["Ga", 0.3333, 0.5, 0.1564], ["Ga", 0.5, 0.8333, 0.1564], ["Ga", 0.5, 0.3333, 0.1564], ["Ga", 0.6667, 0.6667, 0.1564], ["Ga", 0.8333, 1.0, 0.1564], ["Ga", 0.6667, 0.1667, 0.1564], ["Ga", 0.8333, 0.5, 0.1564], ["Ga", 0.0, 0.8333, 0.1564], ["Ga", 1.0, 0.3333, 0.1564], ["N", 0.0, 0.5, 0.1693], ["N", 0.1667, 0.8333, 0.1693], ["N", 0.0, 0.0, 0.1693], ["N", 0.1667, 0.3333, 0.1693], ["N", 0.3333, 0.6667, 0.1693], ["N", 0.3333, 0.1667, 0.1693], ["N", 0.5, 0.5, 0.1693], ["N", 0.6667, 0.8333, 0.1693], ["N", 0.5, 0.0, 0.1693], ["N", 0.6667, 0.3333, 0.1693], ["N", 0.8333, 0.6667, 0.1693], ["N", 0.8333, 0.1667, 0.1693], ["Ga", 0.0, 0.5, 0.2086], ["Ga", 0.1667, 0.8333, 0.2086], ["Ga", 0.0, 0.0, 0.2086], ["Ga", 0.1667, 0.3333, 0.2086], ["Ga", 0.3333, 0.6667, 0.2086], ["Ga", 0.3333, 0.1667, 0.2086], ["Ga", 0.5, 0.5, 0.2086], ["Ga", 0.6667, 0.8333, 0.2086], ["Ga", 0.5, 0.0, 0.2086], ["Ga", 0.6667, 0.3333, 0.2086], ["Ga", 0.8333, 0.6667, 0.2086], ["Ga", 0.8333, 0.1667, 0.2086], ["N", 0.1667, 0.6667, 0.2214], ["N", 0.3333, 1.0, 0.2214], ["N", 0.1667, 0.1667, 0.2214], ["N", 0.3333, 0.5, 0.2214], ["N", 0.5, 0.8333, 0.2214], ["N", 0.5, 0.3333, 0.2214], ["N", 0.6667, 0.6667, 0.2214], ["N", 0.8333, 1.0, 0.2214], ["N", 0.6667, 0.1667, 0.2214], ["N", 0.8333, 0.5, 0.2214], ["N", 0.0, 0.8333, 0.2214], ["N", 1.0, 0.3333, 0.2214], ["H", 0.3333, 1.0, 0.2419], ["H", 0.1667, 0.1667, 0.2419], ["H", 0.3333, 0.5, 0.2419], ["H", 0.5, 0.8333, 0.2419], ["H", 0.6667, 0.6667, 0.2419], ["H", 0.6667, 0.1667, 0.2419], ["H", 0.8333, 0.5, 0.2419], ["H", 0.0, 0.8333, 0.2419], ["H", 1.0, 0.3333, 0.2419], ["O", 0.7701, 0.2685, 0.8342], ["O", 0.4198, 0.5871, 0.6395], ["B", 0.7587, 0.4652, 0.8894], ["O", 0.7971, 0.187, 0.7915], ["B", 0.1211, 0.8519, 0.8213], ["B", 0.0691, 0.0112, 0.7479], ["O", 0.9775, 0.3974, 0.8082], ["O", 0.0024, 0.9742, 0.5986], ["O", 0.1539, 0.101, 0.9237], ["O", 0.2496, 0.5386, 0.9266], ["B", 0.1134, 0.3776, 0.6579], ["B", 0.5316, 0.8602, 0.9624], ["B", 0.2205, 0.2777, 0.6867], ["O", 0.9108, 0.9535, 0.6425], ["O", 0.8466, 0.6528, 0.9638], ["B", 0.2484, 0.0004, 0.6622], ["O", 0.6748, 0.4629, 0.9097], ["B", 0.462, 0.7571, 0.8713], ["B", 0.0574, 0.8837, 0.8652], ["B", 0.0106, 0.5214, 0.7968], ["O", 0.6811, 0.8349, 0.6014], ["B", 0.2443, 0.2022, 0.9409], ["O", 0.7307, 0.348, 0.8753], ["B", 0.6839, 0.0991, 0.7769], ["B", 0.6704, 0.9196, 0.8484], ["B", 0.0758, 0.4013, 0.8773], ["O", 0.9895, 0.7571, 0.8135], ["B", 0.4597, 0.7927, 0.8241], ["O", 0.5778, 0.1822, 0.6406], ["O", 0.793, 0.6053, 0.7371], ["O", 0.111, 0.2898, 0.6773], ["O", 0.602, 0.8543, 0.8718], ["Ti", 0.6769, 0.4904, 0.9462], ["B", 0.2382, 0.4368, 0.9432], ["O", 0.1997, 0.4334, 0.969], ["O", 0.3146, 0.2263, 0.5976], ["O", 0.9476, 0.3569, 0.8669], ["O", 0.0518, 0.7122, 0.6444], ["B", 0.6818, 0.7896, 0.7235], ["O", 0.1368, 0.9589, 0.6788], ["O", 0.2288, 0.9249, 0.8038], ["O", 0.9341, 0.3945, 0.9646], ["O", 0.5069, 0.9907, 0.6707], ["B", 0.7698, 0.683, 0.7557], ["O", 0.5959, 0.8993, 0.825], ["O", 0.1781, 0.2554, 0.7871], ["B", 0.596, 0.9394, 0.7403], ["B", 0.8786, 0.5338, 0.6089], ["B", 0.2205, 0.9689, 0.7787], ["O", 0.7025, 0.6558, 0.6423], ["Ti", 0.6367, 0.4969, 0.6249], ["O", 0.3919, 0.7222, 0.8473], ["O", 0.3287, 0.0138, 0.7612], ["O", 0.5484, 0.5156, 0.9625], ["B", 0.453, 0.0163, 0.761], ["B", 0.918, 0.2788, 0.9528], ["O", 0.3792, 0.1063, 0.669], ["B", 0.3322, 0.6193, 0.6541], ["O", 0.6299, 0.3164, 0.601], ["B", 0.4237, 0.585, 0.6122], ["O", 0.1395, 0.2965, 0.5997], ["O", 0.8081, 0.5963, 0.5971], ["O", 0.1631, 0.5393, 0.8831], ["O", 0.6131, 0.8625, 0.7207], ["B", 0.5035, 0.8703, 0.6637], ["O", 0.0355, 0.8285, 0.8906], ["O", 0.1219, 0.3077, 0.8817], ["O", 0.912, 0.0361, 0.8923], ["O", 0.4398, 0.7238, 0.9657], ["O", 0.724, 0.7471, 0.7012], ["B", 0.5745, 0.1828, 0.6132], ["O", 0.2567, 0.3315, 0.9324], ["O", 0.8859, 0.1948, 0.5995], ["O", 0.4728, 0.9409, 0.7413], ["O", 0.504, 0.5279, 0.601], ["O", 0.8735, 0.5903, 0.8814], ["O", 0.1474, 0.8718, 0.8483], ["O", 0.3904, 0.7521, 0.8005], ["O", 0.9307, 0.9992, 0.9647], ["O", 0.9736, 0.2614, 0.9301], ["B", 0.0946, 0.2271, 0.764], ["O", 0.3753, 0.7494, 0.6638], ["O", 0.6647, 0.3471, 0.9634], ["B", 0.1942, 0.3871, 0.7824], ["O", 0.1013, 0.7822, 0.9629], ["O", 0.2801, 0.5087, 0.7946], ["O", 0.401, 0.6971, 0.895], ["O", 0.5836, 0.4461, 0.6953], ["O", 0.5585, 0.097, 0.7787], ["O", 0.519, 0.3881, 0.6499], ["O", 0.1963, 0.1684, 0.7026], ["B", 0.9587, 0.6947, 0.8987], ["Ti", 0.0564, 0.1835, 0.9091], ["B", 0.2711, 0.5888, 0.9012], ["O", 0.0684, 0.95, 0.7239], ["O", 0.8147, 0.6982, 0.7815], ["B", 0.2047, 0.2187, 0.6099], ["O", 0.9928, 0.9536, 0.8562], ["O", 0.7011, 0.0178, 0.7581], ["O", 0.8248, 0.1434, 0.966], ["B", 0.1324, 0.0268, 0.7014], ["O", 0.9601, 0.659, 0.9249], ["O", 0.1019, 0.9696, 0.7711], ["B", 0.4892, 0.092, 0.6594], ["O", 0.6816, 0.8906, 0.9644], ["O", 0.1988, 0.5185, 0.6591], ["O", 0.3527, 0.6328, 0.5982], ["O", 0.9069, 0.5474, 0.789], ["Ti", 0.7527, 0.599, 0.7017], ["O", 0.8348, 0.5069, 0.6362], ["O", 0.512, 0.9701, 0.9641], ["B", 0.9067, 0.6691, 0.794], ["B", 0.27, 0.6269, 0.7964], ["B", 0.8443, 0.2827, 0.8115], ["B", 0.8193, 0.3288, 0.8589], ["B", 0.4834, 0.3995, 0.6759], ["O", 0.2382, 0.9392, 0.6377], ["O", 0.6227, 0.8716, 0.6571], ["O", 0.1364, 0.1399, 0.6319], ["B", 0.1421, 0.8133, 0.6267], ["O", 0.3534, 0.3781, 0.6808], ["O", 0.0328, 0.1135, 0.7484], ["O", 0.8111, 0.9969, 0.8481], ["O", 0.0172, 0.321, 0.6376], ["O", 0.9611, 0.4927, 0.598], ["B", 0.8163, 0.01, 0.9629], ["O", 0.309, 0.1877, 0.9623], ["O", 0.1081, 0.3589, 0.7597], ["Ti", 0.7274, 0.833, 0.6353], ["O", 0.7029, 0.7554, 0.7489], ["O", 0.5202, 0.0611, 0.5996], ["O", 0.1469, 0.6256, 0.7937], ["B", 0.9038, 0.9944, 0.8663], ["B", 0.9283, 0.6125, 0.6541], ["B", 0.9787, 0.7068, 0.9507], ["O", 0.8883, 0.6076, 0.6798], ["B", 0.0141, 0.0191, 0.6242], ["B", 0.0053, 0.2708, 0.6127], ["O", 0.1391, 0.7899, 0.6003]]}, "definitions": "The barrier for holes is the channel's valence edge less the insulator's, and that for electrons is the insulator's conduction edge less the channel's. By our own rule, the glass's valence edge passes over one filled level for every 20 anions, which in oxides usually puts it 0.2 to 0.7 eV under the highest, and with nitrogen can put it further. Its conduction edge passes over up to as many empty levels that are spread over fewer than ten atoms.", "notes_on_the_results": {"known_limit": "Against 12 measured cases on GaN and SiC, ten of this method's conduction edges were within about 0.8 eV, as often high as low. MgO's was about 3 eV too low, and that of an oxide of Al and Ti 1.5 eV too high. So a change in the barrier for electrons between insulators was no better than predicting none. "}, "run_times": ["r²SCAN and HSE06 on the channel's crystal (4 atoms): 11 s on 16 vCPUs (Intel Xeon).", "melt, quench and vibrations of the glass with PET-MAD, 6 runs (130 atoms): 2,050 to 2,421 s each on 4 vCPUs (Intel Xeon).", "r²SCAN relaxation of the glass in the DFT code, 6 runs (130 atoms): 234 to 874 s each on 16 vCPUs (AMD EPYC).", "levels of the glass in the DFT code, once with HSE06 and twice with dielectric-dependent PBE0, 6 runs (130 atoms): 256 to 439 s each on 16 vCPUs (AMD EPYC).", "melt and quench of the insulator on the channel with PET-MAD, 10 runs (307 atoms): 1,335 to 2,073 s each on 16 vCPUs (AMD EPYC, Intel Xeon).", "r²SCAN relaxation of the stack in the DFT code, 10 runs (397 atoms): 421 to 1,012 s each on 16 vCPUs (AMD EPYC, Intel Xeon)."]}